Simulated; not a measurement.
{"series": "the step X• + H₂ → X–H + H (X is the site's own atom), at the dangling bonds in a stack of Al₂O₃ on In-terminated InAs(001)", "what_changes": "the site", "about": "These values are gathered from the members' own records, and the series may have further members that aren't given here. A pair of members is compared in the methods that have both. The methods disagree on it if two put it in opposite orders, each by more than any stated margin, and it's otherwise too close to tell if one is within that margin. Signs are counted likewise. A percentage is null where the mean size is within the margin. Agreement between methods doesn't show that they're right.", "quantities": [{"quantity": "the reverse barrier, in eV", "methods_and_checks": ["Plane-wave PAW DFT, with waves that fade out about a cutoff of 510 eV and end at 561, the one k-point (¼, ¼, ¼) and 0.01 eV of Gaussian smearing. A learned potential proposed each route, and r²SCAN and HSE06 each relaxed its ends and its elastic band, unless a member's note says otherwise. The other hybrids are single points on HSE06's path, and the other functionals on r²SCAN's. Each member has its own lowest route, so the partner atoms can differ, as well as what the series changes. A route has a start and an end. Each is this route's own local minimum, with the reactants or the products side by side, and their lowest form can lie well under it. A site alone was relaxed once from the clean stack's structure, with no search for lower forms. Against 10 measured activation energies of H₂'s reaction with dangling bonds and of the H's loss, with zero-point terms, HSE06 was 0.35 eV off on average (16% of their size). That missed our marks, but beat predicting no change between like cases. The others' mean misses were: HISS 0.36 eV (17%), r²SCAN 0.39 eV (18%). At the Si and Ge of a channel, its barriers counted from H₂ in the gas were on average 0.33 eV too low (21%), and its energies to free an H atom 0.48 eV too high (18%). Some of the measured barriers count from H₂ dissolved in the oxide, which could move that first error by 0.1 eV (6%) either way. Those are all in Si, SiGe, SiC or SiO₂, and no other material's, passivant's or step's energy was checked."], "members": [{"member": "a dangling bond on In, backed by two As and one O, at H112, 0.7 Å into the InAs from interface 2, the lower cation-terminated (001) face of InAs under Al₂O₃", "note": "In HSE06 and r²SCAN the H that is given off ends bonded to In5, and not as a free atom.", "HSE06": 0.1, "HISS": 0.09, "LC-ωPBE": 0.11, "r²SCAN": 0.09, "r²SCAN+rVV10": 0.09, "RPBE": 0.08}, {"member": "a dangling bond on In, backed by two As and two O, at H100, 1.0 Å into the InAs from interface 1, the upper cation-terminated (001) face of InAs under Al₂O₃", "note": "In r²SCAN the H that is given off ends bonded to As76, and not as a free atom. In r²SCAN an atom over 5 Å away moves by over 0.4 Å between the ends, so the energies may include a change in the stack itself. The hybrids' values are single points on r²SCAN's path. In HSE06, HISS, LC-ωPBE, r²SCAN, r²SCAN+rVV10 and RPBE throughout the step a carrier stays in the stack's own bands, or on atoms further from the site, so the reacting atoms have another charge than the cell's, and the energies have no correction.", "HSE06": 0.82, "HISS": 1.0, "LC-ωPBE": 1.38, "r²SCAN": 0.75, "r²SCAN+rVV10": 0.73, "RPBE": 0.55}], "agreement": {"margin": 0.05, "all methods": {"on_each_member's_sign": {"agree": 2, "disagree": 0}, "on_each_pair's_order": {"agree": 1, "disagree": 0}}, "HISS against HSE06": {"on_each_member's_sign": {"agree": 2, "disagree": 0}, "on_each_pair's_order": {"agree": 1, "disagree": 0}, "mean_difference": 0.085, "mean_absolute_difference_as_percent_of_the_mean_size": 20.7, "mean_absolute_difference_in_changes_between_members_as_percent_of_their_mean_size": 26.4}, "LC-ωPBE against HSE06": {"on_each_member's_sign": {"agree": 2, "disagree": 0}, "on_each_pair's_order": {"agree": 1, "disagree": 0}, "mean_difference": 0.285, "mean_absolute_difference_as_percent_of_the_mean_size": 62.0, "mean_absolute_difference_in_changes_between_members_as_percent_of_their_mean_size": 76.4}, "r²SCAN against HSE06": {"on_each_member's_sign": {"agree": 2, "disagree": 0}, "on_each_pair's_order": {"agree": 1, "disagree": 0}, "mean_difference": -0.04, "mean_absolute_difference_as_percent_of_the_mean_size": 8.7, "mean_absolute_difference_in_changes_between_members_as_percent_of_their_mean_size": 8.3}, "r²SCAN+rVV10 against HSE06": {"on_each_member's_sign": {"agree": 2, "disagree": 0}, "on_each_pair's_order": {"agree": 1, "disagree": 0}, "mean_difference": -0.05, "mean_absolute_difference_as_percent_of_the_mean_size": 10.9, "mean_absolute_difference_in_changes_between_members_as_percent_of_their_mean_size": 11.1}, "RPBE against HSE06": {"on_each_member's_sign": {"agree": 2, "disagree": 0}, "on_each_pair's_order": {"agree": 1, "disagree": 0}, "mean_difference": -0.145, "mean_absolute_difference_as_percent_of_the_mean_size": 31.5, "mean_absolute_difference_in_changes_between_members_as_percent_of_their_mean_size": 34.7}}}]}